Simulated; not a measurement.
{"step": "CH2CCHCHCHCHCHCH* → CHCHCHCHCHCHCCH* + H*", "face": "θ-CuAl₂(001)", "about": "Part of a network of reactions for the thermal atomic layer deposition of CuAl2 on itself. The slab was cut from the crystal at rev-vdW-DF2's lattice (a = 6.044, c = 4.870 Å), and is 7.1 Å thick, with its lowest 55% of atoms held and Al outermost. In rev-vdW-DF2 it had the lowest surface energy of 29 endings of 9 low-index faces that aren't polar, each in its smallest cell, at chemical potentials midway between those of the film's equilibria with its two neighbouring solids. In rev-vdW-DF2's tests of this slab with Cl, CO and an adatom, a finer k-mesh than the energies' moved an energy of adsorption by up to 0.07 eV (5.8%), a wider cell (where the site was the same) by 0.02 eV (1.8%), and more held layers by 0.10 eV (8.0%), where the percentages are of those energies' mean size. The film is taken to be this form of the crystal, though it may grow in another, or be amorphous.", "method": "Plane-wave PAW DFT in our DFT code. rev-vdW-DF2 made the structures and vibrations, from starts that learned potentials proposed, and r²SCAN+rVV10, optB88-vdW and RPBE are single points on those structures. optB88-vdW is close kin to rev-vdW-DF2, so their agreement shows little, and RPBE has no dispersion, so it binds large fragments too weakly. A star marks what is adsorbed. Each fragment is alone in its cell on a clean face, where a film that grows is crowded and rough. Energies are electronic, with no zero-point energy unless they say so. The slab is Al64Cu24, with its lowest 48 atoms held, in a cell of 1.46 nm² by 25 Å, with a dipole correction. Its k-mesh is 3×3 for structures and 3×3 for energies, which are extrapolated from a Gaussian smearing of 0.2 eV. Each energy had a search for lower electronic states. rev-vdW-DF2's also tested for a magnet, and the other methods have spin only where it found one. Wavenumbers are with the slab held still, so by the reduced mass the stretch of a bond to one of its atoms is too low, by up to about half where that atom is much the lighter. Reactants and products are each at their lowest found, and apart, from runs that aren't among those timed here. Atoms count as bonded within 1.22 times the sum of their covalent radii plus 0.1 Å, and hollows of different stacking aren't told apart.", "search": "The learned potential PET-MAD began 18 scans and 40 guesses with the bonds half made, and refined the lowest, which it also tried at 24 other places. Another learned potential climbed from 32 copies of the lowest tops. DFT tried 2 of the lowest paths, and a lower one may exist. Moves between sites and conformers are taken to be faster than the step. One calculator jumped between all these structures, which is the likely cause of any warning on its trajectory's energy.", "known_errors": ["Against 15 barriers of small molecules on Ru, Rh, Ir and NiAl, derived from measurements (three are those of functionals that match molecular beams, one of them RPBE), the mean absolute error was 0.41 eV (46% of the mean size) in rev-vdW-DF2, 0.50 (55%) in r²SCAN+rVV10, 0.35 (39%) in optB88-vdW and 0.16 (18%) in RPBE. On average rev-vdW-DF2 put the 7 from the gas 0.56 eV (77%) too low, the 5 splittings on the surface 0.29 eV (31%) too low and the 3 recombinations 0.28 eV (22%) too high. In rev-vdW-DF2, 29 differences between them of over 0.2 eV (0.87 on average) were 58% off, and 86% had the right sign. So rev-vdW-DF2 missed our pass mark (0.2 eV and 25%, with differences under 50% off and 85% right in sign). RPBE met it. Trends between faces are barely tested. No measured case had a halogen, a precursor or a large ligand, or was on Mo or a silicide.", "A random 162 steps were searched again on PET-MAD alone, about three times as hard and from another seed. In rev-vdW-DF2 its top was over 0.1 eV lower (about 14% of a typical barrier) in 24, and that much higher in 11. Only 10 of the lower ones were converged saddles that lead to the products, and those were at most 0.5 eV lower.", "As a test of the program alone, VASP made r²SCAN+rVV10 single points on the same structures for 1099 steps of smaller fragments without spin. Its barriers differed from our DFT code's by a mean 0.004 eV (0.6% of their mean size), and by at most 0.03."], "outcome": "The top is a saddle that was converged on DFT's forces, with a negative curvature along its mode. DFT relaxations from its two sides gave the structures before and after it. Those could stop at 0.05 eV/Å, so either may be a shelf and no true minimum.", "top_above_the_reactants_eV": {"rev-vdW-DF2": 1.78, "r²SCAN+rVV10": 1.82, "optB88-vdW": 1.81, "RPBE": 1.9, "range": "0.12 eV, 7% of their mean size (0.04 eV without RPBE)"}, "reaction_energy_eV": {"rev-vdW-DF2": 0.42, "r²SCAN+rVV10": 0.62, "optB88-vdW": 0.25, "RPBE": 0.43, "range": "0.37 eV, 86% of their mean size (0.37 eV without RPBE)", "signs": "agree"}, "rates": {"about": "By transition-state theory, at kT/h over the highest in free energy of the top and the two sides, with no tunnelling, diffusion or count of equivalent paths. Where two fragments meet, a constant is per site, and is to be multiplied by both coverages. The adsorbate's atoms vibrate harmonically on a rigid slab, with imaginary modes and those under 50 cm⁻¹ raised to that, which understates the entropy of what is loosely bound.", "°C": [200, 300, 400], "forward": {"rev-vdW-DF2_zero_point_change_to_the_top_eV": -0.2, "rev-vdW-DF2_prefactor_over_the_top_at_300_°C_per_s": "7.0e+12", "log10_rate_constant_per_s": {"rev-vdW-DF2": [-4.0, -1.0, 1.1], "r²SCAN+rVV10": [-4.5, -1.4, 0.8], "optB88-vdW": [-4.4, -1.3, 0.9], "RPBE": [-5.3, -2.1, 0.2], "range": [1.3, 1.1, 0.9], "range_without_RPBE": [0.5, 0.4, 0.3]}}, "backward": {"rev-vdW-DF2_zero_point_change_to_the_top_eV": -0.06, "rev-vdW-DF2_prefactor_over_the_top_at_300_°C_per_s": "7.0e+12", "log10_rate_constant_per_s": {"rev-vdW-DF2": [-1.0, 1.4, 3.2], "r²SCAN+rVV10": [0.7, 2.8, 4.3], "optB88-vdW": [-3.2, -0.3, 1.7], "RPBE": [-2.1, 0.5, 2.4], "range": [3.9, 3.1, 2.6], "range_without_RPBE": [3.9, 3.1, 2.6]}}}, "in_rev-vdW-DF2": {"apart": {"CH2CCHCHCHCHCHCH*": "C to 2 Al; C to 1 Al (×5)", "CHCHCHCHCHCHCCH*": "C to 2 Al (×2); C to 1 Al (×4)", "H*": "H to 1 Al"}, "along_the_path": {"before": {"eV_against_the_top_on_the_structures_mesh": -1.78, "parting_C14–H15_Å": 1.1, "bonded": "C to 2 Al; C to 1 Al (×5)"}, "top": {"eV_against_the_top_on_the_structures_mesh": 0.0, "parting_C14–H15_Å": 1.65, "bonded": "C to 2 Al (×2); C to 1 Al (×4); H to 1 Al and 1 Cu"}, "after": {"eV_against_the_top_on_the_structures_mesh": -0.24, "parting_C14–H15_Å": 2.5, "bonded": "C to 2 Al; C to 1 Al (×5); H to 1 Al and 1 Cu"}}, "at_the_top": {"bonds_to_the_slab_Å": {"C1–Al(s)": [1.98, 2.01], "C3–Al(s)": [2.11], "C9–Al(s)": [2.09], "C11–Al(s)": [2.19], "C13–Al(s)": [2.01, 2.4], "C14–Al(s)": [1.95], "H15–Cu(s)": [1.71], "H15–Al(s)": [2.0]}, "own_bonds_Å": {"C1–C3": 1.51, "C3–C5": 1.45, "C5–C7": 1.38, "C7–C9": 1.48, "C9–C11": 1.5, "C11–C13": 1.43, "C13–C14": 1.41}, "bader_charge_e": "not given, as its basins were doubtful", "work_function_eV": {"clean": 4.06, "with_it": 4.15}, "d_band_centre_of_the_bonded_atoms_when_clean_eV": -3.8, "largest_move_of_a_slab_atom_Å": 0.57, "wavenumbers_cm-1": "708i 164 175 232 256 279 318 343 361 390 418 442 466 528 529 580 629 646 676 690 724 740 751 799 839 882 910 946 965 1030 1061 1090 1122 1164 1219 1237 1253 1271 1296 1358 1491 2876 2892 2898 2913 2920 2973 3013", "structure_Å": "C1 0.00 0.00 1.43; H2 0.59 0.59 2.16; C3 -0.98 -0.99 2.02; H4 -0.56 -1.84 2.59; C5 -2.27 -0.51 2.51; H6 -2.97 -1.30 2.81; C7 -2.74 0.79 2.44; H8 -2.02 1.61 2.47; C9 -4.16 1.13 2.20; H10 -4.56 1.95 2.83; C11 -5.06 -0.07 2.14; H12 -4.91 -0.82 2.95; C13 -6.36 -0.11 1.55; C14 -7.15 -1.27 1.72; H15 -6.41 -2.19 0.58; H16 -6.90 -1.92 2.57; Al(s) 1.09 -0.86 0.02; Al(s) -1.00 1.22 0.19; Al(s) -1.80 -1.89 0.30; Al(s) -3.94 2.01 0.32; Al(s) -4.58 -1.08 0.27; Al(s) -6.99 1.09 0.06; Al(s) -8.35 -1.84 0.29; Cu(s) -5.90 -2.93 -0.89"}}, "run_times": ["a search for a fragment's poses with the learned potential PET-MAD (104 atoms): 939 s on 16 vCPUs (AMD EPYC).", "a search for a step's saddles with the learned potential PET-MAD (104 atoms): 1,281 s on 16 vCPUs (AMD EPYC).", "rev-vdW-DF2 search for a saddle and its ends in our DFT code, with the learned potential PET-MAD choosing the steps (104 atoms): 942 s on 16 vCPUs (AMD EPYC).", "rev-vdW-DF2 relaxation of a slab in our DFT code (88 atoms): 45 s on 16 vCPUs (AMD EPYC).", "rev-vdW-DF2 single point on a slab in our DFT code, with a search for lower electronic states, 3 runs (88 to 104 atoms): 29 to 669 s each on 16 vCPUs (AMD EPYC, Intel Xeon).", "r²SCAN+rVV10 single point on a slab in our DFT code, with a search for lower electronic states, 2 runs (88 to 104 atoms): 112 to 244 s each on 16 vCPUs (AMD EPYC, Intel Xeon).", "optB88-vdW single point on a slab in our DFT code, with a search for lower electronic states, 2 runs (88 to 104 atoms): 32 to 139 s each on 16 vCPUs (AMD EPYC, Intel Xeon).", "RPBE single point on a slab in our DFT code, with a search for lower electronic states, 2 runs (88 to 104 atoms): 34 to 120 s each on 16 vCPUs (AMD EPYC, Intel Xeon).", "searches for saddles and their ends with a learned potential, and not DFT (104 atoms): 20 s on one shared H100.", "rev-vdW-DF2 force constants of an adsorbate by finite differences in our DFT code, 3 runs (104 atoms): 752 to 1,277 s each on 16 vCPUs (AMD EPYC, Intel Xeon)."]}